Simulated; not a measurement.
{"formula": "HgUBr3", "space_group": "R-3", "property": "orbital make-up of the electronic states", "method": {"name": "r²SCAN+rVV10, with Löwdin's projections of the states", "program": "our DFT code", "known_error": "In our tests on 61 crystals, our DFT code and VASP agreed within 0.05 eV on a centre and 1 point on a share nine times in ten, but another choice of orbitals often changes a share by 10 to 60% of itself, and typically moves a centre by 0.1 eV, or by 0.3 for an early metal's d and 0.7 for a metal's p."}, "notes": ["Our DFT code projects the states on free atoms' orbitals, made orthogonal by Löwdin's method, and our own script averages over energy, so counts and shares are approximate.", "A shell's centre is the mean energy of the middle 80% of its filled states, over all its element's atoms, and its marks are the means around their 10% and 90% points. Its count includes its share of the bonds, so a formally empty shell has one too.", "In reality the 5f states of U are much changed by spin–orbit coupling and by correlation, which are left out, so their figures are only a rough guide.", "The shares of the highest filled and the lowest empty state are means over any states that are degenerate with them. Those within 0.3 eV can differ, since a flatter band nearby can outweigh that state.", "The rest of the states lies in shells that aren't named, such as most elements' outer s, or in no orbital, as between the atoms. Most metals' empty p shells aren't projected on, so their neighbours' counts and shares take in part of that weight.", "The d shell of U is wide enough to take in part of the neighbours' states, so its weight in the filled states can be too high.", "These states are calculated without spin–orbit coupling, which would split Br 4p and Hg 5d.", "The remaining notes are on the crystal's structure and ground state.", "A partly filled 5f shell has several states in r²SCAN, and a calculation can end in one that is up to 0.1 eV per atom above the lowest, with another gap and another ranking of the magnetic orders.", "The ground state's moments on uranium are the spins alone, without the orbital moments that spin–orbit coupling brings. The real moments on uranium, and their order, may be quite different, or they may vanish.", "r²SCAN puts the filled 5f levels of uranium too high and the empty ones too low, so the real gap may be much wider than r²SCAN's, as it was by 1.5 to 2 eV in our tests of three dioxides.", "With spin–orbit coupling a gap in r²SCAN+rVV10 is usually too narrow, so it needn't be nearer the real one than the gap without.", "r²SCAN+rVV10 can choose the wrong magnetic order, or give one to a crystal that really has none."], "caution": "The crystal's structure or ground state is in some doubt; see the notes after the results.", "values": {"filled_shells": {"Hg 5d": {"electrons_per_atom": 10.0, "centre_eV": -6.49, "lower_mark_eV": -6.6, "upper_mark_eV": -6.3}, "U 6d": {"electrons_per_atom": 1.8, "centre_eV": null, "lower_mark_eV": null, "upper_mark_eV": -2.9}, "U 5f": {"electrons_per_atom": 3.3, "centre_eV": -0.16, "lower_mark_eV": -2.1, "upper_mark_eV": 0.0}, "Br 4p": {"electrons_per_atom": 5.3, "centre_eV": -4.03, "lower_mark_eV": -5.1, "upper_mark_eV": -3.0}}, "shares_within_0.3_eV_of_the_valence_band_top_percent": {"U 5f": 96, "Br 4p": 3, "U 6d": 1, "the rest": 1}, "shares_within_0.3_eV_of_the_conduction_band_bottom_percent": {"U 5f": 67, "U 6d": 23, "Br 4p": 3, "the rest": 7}, "shares_of_the_highest_filled_state_percent": {"U 5f": 95, "Br 4p": 4}, "shares_of_the_lowest_empty_state_percent": {"U 5f": 58, "U 6d": 31, "Br 4p": 2, "the rest": 8}, "other_spins_edge_below_the_valence_band_top_eV": 1.83, "other_spins_edge_above_the_conduction_band_bottom_eV": 0.6, "top_and_bottom_have_opposite_spins": false}, "structure": {"cell": {"a": 7.502, "c": 22.483}, "sites": [["Hg", "6c", 0, 0, 0.1668], ["U", "6c", 0, 0, 0.3108], ["Br", "18f", 0.0492, 0.3617, 0.0647]], "relaxed_in": "r²SCAN+rVV10", "starting_structure": "a calculated one from the Alexandria database"}, "ground_state": {"method": "r²SCAN+rVV10", "program": "our DFT code", "energy_above_hull_meV_per_atom": 147, "magnetic_order": "ferromagnetic", "kind_of_order_is_decided_in_this_method": false}, "notes_on_the_results": {"notes": ["Part of U 6d lies far down, among the s bands, which pull its lower mark down to −15.7 eV, and can pull its centre too, which comes out at −5.59 eV, so neither is given as a value.", "Energies are from the valence-band top, and states are counted down to −12 eV, or −17 for Hg 5d, U 6d and Br 4p. A shell may have gaps between its marks, so its centre is a mean and needn't be a level. Weight in a distant band can pull a mark far out, and the centre too.", "The remaining notes are on the crystal's structure and ground state.", "The crystal's relaxation moved far from the starting structure.", "The magnetic order is undecided, since the lowest states are too close to rank with confidence."]}, "run_times": {"this_property": ["Our DFT code, r²SCAN+rVV10 single point with density of states (10 atoms, 4×4×4 k-mesh, 9×9×9 k-mesh for the density of states, spin-polarised): 84 s on 16 vCPUs (Intel Xeon)."]}}